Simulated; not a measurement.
{"formula": "C10H11MnO3", "space_group": "P2_1/m", "property": "spin–orbit splittings at the band edges", "method": {"name": "r²SCAN with spin–orbit coupling", "program": "dft", "known_error": "In our tests on 11 semiconductors with no atom heavier than tellurium, r²SCAN's split-off energies were typically 5% under the measured ones (in Carrier and Wei, arXiv:cond-mat/0403409), while its gaps are usually too narrow, and its spin splittings have had only one test against measurement (Sakano et al., arXiv:1205.3005)."}, "notes": ["The bands, and so the gap, were made self-consistent with spin–orbit coupling, with no atom moved.", "The crystal has an inversion, which with time reversal keeps every level twofold, so no band's spins are split.", "Coordinates of k are in the reciprocal axes of the conventional cell.", "The remaining notes are on the crystal's structure and ground state.", "In a crystal of molecules, the gap in r²SCAN+rVV10 was typically 35 to 45% narrower than by G₀W₀ in our tests."], "values": {"r²SCAN_gap_without_the_coupling_eV": 3.92, "r²SCAN_gap_with_the_coupling_eV": 3.92, "valence_top_at": "near k = (0.33, 0, 0.42)", "conduction_bottom_at": "Γ", "valence_spin_splitting_meV": 0, "valence_spin_splitting_coefficient_α_eV_Å": 0, "conduction_spin_splitting_meV": 0, "conduction_spin_splitting_coefficient_α_eV_Å": 0}, "structure": {"cell": {"a": 5.743, "b": 13.034, "c": 6.319, "beta": 96.41}, "sites": [["Mn", "2e", 0.0949, 0.25, 0.0395], ["H", "2e", 0.3573, 0.25, 0.4664], ["H", "4f", 0.166, 0.5656, 0.8782], ["H", "4f", 0.2052, 0.001, 0.2414], ["H", "4f", 0.2027, 0.0268, 0.5144], ["H", "4f", 0.2834, 0.6835, 0.7818], ["H", "4f", 0.4269, 0.0787, 0.3782], ["C", "2e", 0.1835, 0.25, 0.3796], ["C", "2e", 0.8773, 0.25, 0.8162], ["C", "4f", 0.0877, 0.1526, 0.3153], ["C", "4f", 0.1293, 0.6408, 0.8093], ["C", "4f", 0.2408, 0.06, 0.3632], ["C", "4f", 0.2781, 0.1564, 0.9373], ["O", "2e", 0.7327, 0.25, 0.6742], ["O", "4f", 0.4002, 0.0979, 0.868]], "relaxed_in": "r²SCAN+rVV10", "starting_structure": "a measured one from the Crystallography Open Database"}, "ground_state": {"method": "r²SCAN+rVV10", "program": "dft", "energy_above_hull_meV_per_atom": 246, "magnetic_order": "none"}, "notes_on_the_results": {"notes": ["Without the coupling, neither edge is a threefold level that lies clear of the other bands, so no split-off energy is given.", "The remaining notes are on the crystal's structure and ground state.", "Its volume ends 7% smaller than in the measured structure from which it began. The calculation leaves out thermal and zero-point expansion."]}, "run_times": {"this_property": ["r²SCAN single point (50 atoms, 20 k-points): 16 s on 4 vCPUs (AMD EPYC).", "r²SCAN single point (50 atoms, 80 k-points): 12 s on 16 vCPUs (AMD EPYC).", "r²SCAN single point with band energies, 2 runs (50 atoms, 20 k-points): 13 s (bands at 61 k-points) and 14 s (bands at 25 k-points) on 16 vCPUs (AMD EPYC).", "r²SCAN+SOC single point with band energies (50 atoms, 20 k-points, with a search for the band edges over many further k-points): 22 s on 16 vCPUs (AMD EPYC).", "Together these used 17 vCPU-minutes."]}}